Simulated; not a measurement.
{"material": "amorphous SiO₂/largely crystalline HfO₂ with an oxide layer of 50% Gd and 50% Y", "family": "dipole layers between amorphous silica and largely crystalline hafnia", "design": {"dopant": "Y", "codopant": "Gd", "share": 50}, "added_cations_1e14_per_cm2": {"Gd": 3.63, "Y": 3.63}, "method": "Learned potentials made this structure. NEP89 quenched the two films, and PET-MAD relaxed them, and then, with every mass set to 25 u, melted the middle of the stack at 5000 K, held it at 3200 K for 4.5 ps, cooled it to 1400 K in 9 ps and then to 100 K, and relaxed it. r²SCAN in VASP at 420 eV (PAW, Γ point, dipole correction) then relaxed it for up to 12 steps, towards 0.12 eV/Å. Atoms tagged 0 stayed where the potentials put them, and those tagged 2 moved as one body. A threshold shift is the vacuum step of a blank, which is the same stack with a layer of HfO₂, less this stack's. The learned potential is poor for open 4f shells, so it melted Y in place of Gd, and only the DFT relaxation tells the two apart. There Gd is trivalent, with its 4f electrons held in the core, so their levels are left out of the gap. Our DFT code has no PAW file of Eu, Gd or Yb with 4f in the core, so VASP calculated these cells. The undoped ones are our DFT code's.", "check_against_measurements": "This method missed its check: for six elements, differences between mean shifts were 0.32 V off, where 0.25 was allowed and predicting no change gives 0.44. That supports a large change's direction, and not its size. The other quantities are unchecked. Measured with Gd alone, in other stacks: about −0.35 V from a cap of unknown dose, though +0.11 V without the gate's silicon overlayer (Caraveo-Frescas et al., Applied Physics Letters, 2012). Measured with Y alone, in other stacks: −0.14 V for 0.1 nm of its oxide, and −0.22 V for 0.7 nm (Zheng et al., IEEE Transactions on Electron Devices, 2022).", "limits": "There is no silicon channel, gate metal or fixed charge, and the layer was put at the interface by hand. The potentials have no explicit long-range electrostatics. PET-MAD's energies favour large dipoles more than r²SCAN's do, so it probably exaggerates differences between layers. The slab's free faces can set its gap. The melt's height is fixed by an assumed volume for each oxide, which the added thickness mostly repeats.", "note": "This is one small glass. Its step scatters from glass to glass by 0.6 to 1.2 V, depending on the layer, so only the mean of many is a prediction. A state's shares are of its weight inside VASP's PAW spheres, and another division would give other shares.", "zero_of_the_shifts": "The blank only adds HfO₂ to HfO₂, which should shift nothing, yet its vacuum step lies 0.26 ± 0.05 V from that of the stack with no layer, for an unknown cause. So the zero of these shifts is unsure by about that much, and those from the blank were mostly more negative than the measured ones.", "threshold_shift_of_all_cells_V": {"mean": -0.5, "standard_error": 0.072, "cells": 128, "mean_from_the_stack_with_no_layer": -0.236}, "r2SCAN": {"vacuum_step_hafnia_less_silica_eV": -0.623, "slab_gap_eV": 3.818, "highest_filled_state_shares": {"O": 0.94, "Si": 0.0, "Hf": 0.06, "Y": 0.0, "Gd": 0.0}, "lowest_empty_state_shares": {"O": 0.16, "Si": 0.01, "Hf": 0.46, "Y": 0.16, "Gd": 0.22}, "threshold_shift_V": -0.666, "largest_force_left_eV_per_angstrom": 0.173, "dopants": {"Gd": {"effective_coordination_number": 4.7, "oxygen_bond_angstrom": 2.264, "share_of_its_oxygens_on_Si": 0.56, "share_of_its_oxygens_on_Hf": 0.31}, "Y": {"effective_coordination_number": 5.23, "oxygen_bond_angstrom": 2.254, "share_of_its_oxygens_on_Si": 0.25, "share_of_its_oxygens_on_Hf": 0.65}}, "Si_O_Si_bridges": 42, "oxygens_on_one_Si": 12, "O_O_bonds": 0}, "structure_from_the_learned_potentials": {"cell_angstrom": [10.5, 10.5, 29.0], "elements": "O O O Si O Si Si Si Si O O O Si O O Si O O Si O Si O O Si O Si O Si O Si O O O O O Si O O Si O Si O O O O O O Si O O O O O O O Si O Si Si Si Si O Si O O O O O Si O O O O Hf O Hf Hf O O O O O O O O O Hf Hf O O O Hf O Hf O O O O Hf O Hf O O O Hf O Hf Hf O O O O Hf Hf Hf O Hf Hf O Hf O O O Hf Hf Hf O O O Hf O Hf O O O O O O O O Hf O O O O O O O O Y O O O Y Gd O Y Y O Gd Gd O O Gd", "tags": "10100111100101111100001100001000111111010101001000010001111010110101010022122122122221112121112222212211211121221221111211112212122111212111122211111111111111111111", "positions_angstrom": [[2.98, 5.362, 9.738], [8.64, 5.703, 7.389], [2.232, 9.759, 9.019], [5.654, 4.928, 6.579], [6.681, 10.021, 8.688], [5.413, 0.409, 8.49], [0.423, 4.102, 11.826], [4.065, 5.754, 10.83], [1.628, 4.837, 9.093], [6.353, 4.644, 8.025], [8.553, 8.902, 7.271], [3.523, 7.049, 11.677], [1.719, 0.686, 8.37], [7.608, 0.242, 11.314], [5.429, 6.118, 10.013], [9.174, 10.248, 11.229], [4.42, 9.844, 7.728], [10.178, 0.986, 11.43], [2.967, 1.622, 5.801], [2.766, 3.223, 5.49], [8.082, 9.222, 8.768], [2.188, 3.916, 7.859], [7.383, 7.858, 9.455], [1.272, 1.33, 11.332], [8.873, 7.211, 5.242], [7.969, 4.474, 8.236], [9.904, 9.843, 5.23], [2.728, 4.519, 6.443], [9.314, 3.878, 12.057], [0.227, 0.651, 5.771], [0.451, 7.987, 6.611], [4.494, 1.259, 5.307], [6.851, 2.751, 11.389], [9.281, 9.782, 9.649], [8.22, 4.434, 9.81], [3.473, 8.82, 8.554], [1.511, 1.578, 9.706], [5.476, 6.511, 13.96], [8.563, 2.838, 5.848], [2.285, 0.248, 11.958], [8.208, 5.837, 5.818], [5.246, 1.008, 10.008], [2.876, 1.287, 7.395], [5.358, 0.942, 12.566], [8.455, 3.114, 7.462], [5.592, 3.574, 5.714], [1.324, 2.774, 12.144], [9.53, 8.482, 6.057], [0.432, 0.506, 7.386], [6.58, 5.996, 5.771], [1.726, 0.815, 5.109], [0.884, 5.405, 12.726], [4.114, 5.325, 6.705], [0.811, 6.047, 8.398], [7.326, 1.817, 5.432], [5.972, 7.619, 10.21], [8.15, 6.917, 13.629], [7.617, 3.34, 15.905], [6.76, 6.612, 12.925], [1.43, 6.865, 7.146], [6.293, 1.176, 11.277], [1.761, 5.754, 5.994], [7.872, 4.062, 11.348], [0.627, 4.293, 10.217], [8.563, 4.352, 5.162], [4.201, 4.62, 11.956], [5.712, 1.647, 7.546], [4.575, 8.516, 9.812], [5.797, 2.002, 5.975], [9.592, 9.078, 12.204], [2.737, 7.598, 7.776], [9.898, 2.016, 5.467], [8.13, 3.012, 22.078], [9.603, 10.01, 23.462], [1.534, 1.07, 20.187], [9.605, 3.011, 23.463], [1.766, 8.26, 22.359], [6.818, 1.075, 20.185], [0.399, 4.759, 23.83], [2.879, 6.51, 22.075], [4.593, 9.583, 15.154], [5.6, 6.512, 21.881], [8.458, 1.262, 23.891], [3.207, 4.761, 23.889], [8.128, 6.514, 22.079], [1.589, 9.689, 18.118], [10.289, 3.081, 19.894], [2.696, 7.901, 18.654], [0.398, 8.261, 23.833], [8.603, 3.064, 18.61], [5.599, 10.011, 21.882], [5.478, 10.082, 19.808], [9.497, 1.193, 20.054], [10.441, 6.543, 19.825], [0.353, 3.01, 21.875], [5.647, 1.26, 23.838], [2.881, 3.011, 22.074], [8.459, 8.263, 23.891], [4.353, 3.01, 23.465], [4.253, 8.379, 19.763], [7.016, 1.262, 22.366], [3.206, 1.262, 23.888], [1.443, 4.712, 20.231], [9.006, 4.186, 16.184], [7.018, 4.762, 22.365], [7.6, 1.706, 16.428], [5.517, 6.671, 19.746], [0.099, 9.951, 19.733], [0.35, 10.01, 21.876], [3.774, 5.988, 18.95], [0.351, 6.511, 21.876], [8.46, 4.763, 23.89], [6.09, 0.215, 15.969], [7.014, 8.262, 22.368], [1.768, 4.759, 22.359], [4.034, 0.464, 18.882], [2.428, 4.555, 18.432], [2.35, 1.198, 18.343], [6.69, 5.054, 20.032], [4.35, 10.01, 23.466], [9.451, 8.273, 19.82], [1.242, 6.411, 18.233], [3.582, 2.956, 17.914], [7.793, 4.908, 18.355], [1.767, 1.261, 22.359], [9.604, 6.511, 23.462], [7.096, 8.944, 15.911], [5.648, 4.76, 23.835], [6.446, 10.301, 17.956], [4.351, 6.509, 23.465], [5.602, 3.01, 21.881], [3.299, 2.814, 15.919], [6.761, 8.346, 20.098], [9.288, 10.201, 18.076], [3.206, 8.261, 23.887], [6.599, 4.101, 16.955], [0.398, 1.262, 23.83], [9.354, 4.895, 19.995], [9.125, 6.432, 17.93], [3.381, 7.838, 16.768], [8.027, 1.189, 18.56], [2.878, 10.011, 22.075], [8.127, 10.012, 22.078], [5.646, 8.261, 23.84], [1.031, 2.92, 18.361], [6.237, 7.814, 11.832], [2.041, 4.587, 16.435], [1.452, 8.191, 20.26], [7.163, 3.377, 14.378], [8.028, 8.391, 18.018], [6.975, 5.196, 12.092], [0.385, 7.573, 15.353], [4.956, 1.85, 15.367], [5.343, 3.117, 13.355], [10.196, 7.43, 13.32], [6.39, 6.782, 17.881], [2.222, 9.254, 15.637], [5.441, 7.559, 15.893], [2.269, 1.105, 16.217], [3.788, 9.278, 12.403], [0.075, 5.695, 16.37], [2.504, 8.221, 13.751], [3.631, 3.989, 14.38], [3.058, 5.903, 13.497]]}, "structure_after_r2SCAN": {"cell_angstrom": [10.5, 10.5, 29.0], "elements": "O O O Si O Si Si Si Si O O O Si O O Si O O Si O Si O O Si O Si O Si O Si O O O O O Si O O Si O Si O O O O O O Si O O O O O O O Si O Si Si Si Si O Si O O O O O Si O O O O Hf O Hf Hf O O O O O O O O O Hf Hf O O O Hf O Hf O O O O Hf O Hf O O O Hf O Hf Hf O O O O Hf Hf Hf O Hf Hf O Hf O O O Hf Hf Hf O O O Hf O Hf O O O O O O O O Hf O O O O O O O O Y O O O Y Gd O Y Y O Gd Gd O O Gd", "tags": "10100111100101111100001100001000111111010101001000010001111010110101010022122122122221112121112222212211211121221221111211112212122111212111122211111111111111111111", "positions_angstrom": [[2.903, 5.339, 9.785], [8.64, 5.703, 7.389], [2.239, 9.762, 9.015], [5.654, 4.928, 6.579], [6.681, 10.021, 8.688], [5.399, 0.391, 8.47], [0.256, 4.042, 11.741], [4.01, 5.74, 10.85], [1.581, 4.809, 9.088], [6.353, 4.644, 8.025], [8.553, 8.902, 7.271], [3.469, 7.039, 11.688], [1.719, 0.686, 8.37], [7.511, 0.312, 11.264], [5.381, 6.098, 10.047], [9.061, 10.318, 11.226], [4.42, 9.819, 7.705], [10.098, 1.026, 11.404], [2.967, 1.622, 5.801], [2.766, 3.223, 5.49], [8.082, 9.222, 8.768], [2.188, 3.916, 7.859], [7.361, 7.867, 9.484], [1.193, 1.338, 11.315], [8.873, 7.211, 5.242], [7.969, 4.474, 8.236], [9.904, 9.843, 5.23], [2.728, 4.519, 6.443], [9.173, 3.734, 12.019], [0.227, 0.651, 5.771], [0.451, 7.987, 6.611], [4.494, 1.259, 5.307], [6.638, 2.765, 11.365], [9.252, 9.796, 9.674], [8.145, 4.403, 9.818], [3.481, 8.81, 8.562], [1.476, 1.574, 9.7], [5.318, 6.445, 13.942], [8.563, 2.838, 5.848], [2.18, 0.282, 11.998], [8.208, 5.837, 5.818], [5.146, 0.979, 9.972], [2.876, 1.287, 7.395], [5.217, 0.85, 12.533], [8.455, 3.114, 7.462], [5.592, 3.574, 5.714], [1.24, 2.788, 12.115], [9.53, 8.482, 6.057], [0.432, 0.506, 7.386], [6.58, 5.996, 5.771], [1.726, 0.815, 5.109], [0.665, 5.365, 12.615], [4.114, 5.325, 6.705], [0.811, 6.047, 8.398], [7.326, 1.817, 5.432], [5.949, 7.601, 10.251], [8.053, 6.815, 13.74], [7.026, 3.194, 15.863], [6.661, 6.557, 12.992], [1.43, 6.865, 7.146], [6.157, 1.173, 11.261], [1.761, 5.754, 5.994], [7.716, 4.019, 11.343], [0.509, 4.238, 10.14], [8.563, 4.352, 5.162], [4.06, 4.587, 11.97], [5.712, 1.647, 7.546], [4.572, 8.49, 9.804], [5.797, 2.002, 5.975], [9.374, 9.185, 12.273], [2.737, 7.598, 7.776], [9.898, 2.016, 5.467], [7.319, 2.887, 21.949], [8.793, 9.886, 23.333], [0.717, 0.978, 20.064], [8.795, 2.886, 23.333], [0.956, 8.136, 22.23], [6.048, 0.929, 20.089], [-0.411, 4.634, 23.701], [2.069, 6.386, 21.946], [4.121, 9.444, 14.832], [4.79, 6.388, 21.752], [7.648, 1.137, 23.762], [2.396, 4.636, 23.76], [7.317, 6.389, 21.95], [0.896, 9.607, 18.014], [9.532, 2.941, 19.772], [1.945, 7.779, 18.493], [-0.412, 8.136, 23.704], [7.826, 2.925, 18.552], [4.789, 9.886, 21.752], [4.687, 9.97, 19.701], [8.725, 1.061, 19.956], [9.715, 6.409, 19.694], [-0.458, 2.885, 21.745], [4.837, 1.136, 23.709], [2.071, 2.886, 21.945], [7.648, 8.138, 23.762], [3.543, 2.885, 23.336], [3.503, 8.272, 19.57], [6.206, 1.137, 22.237], [2.395, 1.137, 23.759], [0.665, 4.612, 20.094], [8.38, 4.043, 16.204], [6.208, 4.637, 22.236], [6.981, 1.55, 16.342], [4.736, 6.541, 19.634], [-0.642, 9.839, 19.62], [-0.46, 9.885, 21.746], [3.004, 5.869, 18.824], [-0.46, 6.386, 21.747], [7.649, 4.639, 23.761], [5.53, 0.106, 15.836], [6.204, 8.137, 22.239], [0.958, 4.634, 22.23], [3.243, 0.491, 18.992], [1.651, 4.446, 18.285], [1.609, 1.109, 18.237], [5.931, 4.941, 19.922], [3.54, 9.886, 23.336], [8.728, 8.141, 19.75], [0.507, 6.29, 18.068], [2.856, 2.875, 17.8], [7.073, 4.796, 18.273], [0.957, 1.136, 22.229], [8.793, 6.386, 23.333], [6.489, 8.811, 15.902], [4.837, 4.635, 23.706], [5.624, 10.228, 17.828], [3.54, 6.385, 23.336], [4.792, 2.885, 21.751], [2.693, 2.727, 15.833], [5.981, 8.209, 20.003], [8.532, 10.068, 18.01], [2.395, 8.136, 23.758], [5.938, 3.943, 16.844], [-0.412, 1.137, 23.701], [8.607, 4.774, 19.855], [8.403, 6.332, 17.82], [2.806, 7.842, 16.672], [7.269, 1.061, 18.504], [2.068, 9.886, 21.946], [7.317, 9.887, 21.949], [4.836, 8.136, 23.711], [0.296, 2.798, 18.246], [6.217, 7.769, 11.876], [1.313, 4.448, 16.282], [0.713, 8.052, 20.117], [6.685, 3.221, 14.306], [7.29, 8.258, 18.03], [6.924, 5.206, 12.087], [-0.042, 7.652, 15.32], [4.329, 1.683, 15.28], [4.872, 2.977, 13.328], [10.093, 7.456, 13.194], [5.677, 6.623, 17.807], [1.621, 9.188, 15.488], [4.874, 7.432, 15.826], [1.671, 1.0, 16.112], [3.628, 9.246, 12.551], [-0.653, 5.681, 16.157], [1.989, 8.105, 13.595], [3.262, 3.983, 14.421], [2.746, 5.848, 13.423]]}, "run_times": ["melt and quench of 2 cells with the learned potential PET-MAD, 64 runs (164 atoms): 1,919 to 4,267 s each on 4 vCPUs (AMD EPYC, Intel Xeon).", "r²SCAN relaxation in VASP, 128 runs (164 atoms): 941 to 3,904 s each on 16 vCPUs (AMD EPYC, Intel Xeon).", "HSE06 single point in VASP, 4 runs (164 atoms): 1,253 to 2,311 s each on 16 vCPUs (AMD EPYC, Intel Xeon)."]}